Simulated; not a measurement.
{"step": "CH3CH2CH2CH2* → CH3CH2CHCH2* + H*", "face": "Ir(100)", "about": "Part of a network of reactions for the thermal atomic layer deposition of Ir on itself. The slab was cut from the crystal at rev-vdW-DF2's lattice (a = 3.859 Å), and is 7.7 Å thick, with its lowest 60% of atoms held. In rev-vdW-DF2 its surface energy is 22% above that of the lowest face that was tried, (111). In rev-vdW-DF2's tests of this slab with Cl, CO and an adatom, a finer k-mesh than the energies' moved an energy of adsorption by up to 0.009 eV (0.5%), a wider cell (where the site was the same) by 0.02 eV (0.9%), and more held layers by 0.06 eV (3.3%), where the percentages are of those energies' mean size. This face is as it was cut. A real clean Ir(100) takes on a denser, nearly hexagonal top layer, which many adsorbates undo, and which wasn't calculated.", "method": "Plane-wave PAW DFT in our DFT code. rev-vdW-DF2 made the structures and vibrations, from starts that learned potentials proposed, and r²SCAN+rVV10, optB88-vdW and RPBE are single points on those structures. optB88-vdW is close kin to rev-vdW-DF2, so their agreement shows little, and RPBE has no dispersion, so it binds large fragments too weakly. A star marks what is adsorbed. Each fragment is alone in its cell on a clean face, where a film that grows is crowded and rough. Energies are electronic, with no zero-point energy unless they say so. The slab is Ir80, with its lowest 48 atoms held, in a cell of 1.19 nm² by 27.5 Å, with a dipole correction. Its k-mesh is 2×2 shifted for structures and 3×3 shifted for energies, which are extrapolated from a Gaussian smearing of 0.2 eV. Each energy had a search for lower electronic states. rev-vdW-DF2's also tested for a magnet, and the other methods have spin only where it found one. Wavenumbers are with the slab held still, so by the reduced mass the stretch of a bond to one of its atoms is too low, by up to about half where that atom is much the lighter. Reactants and products are each at their lowest found, and apart, from runs that aren't among those timed here. Atoms count as bonded within 1.22 times the sum of their covalent radii plus 0.1 Å, and hollows of different stacking aren't told apart.", "search": "The learned potential PET-MAD began 18 scans and 40 guesses with the bonds half made, and refined the lowest, which it also tried at 24 other places. Another learned potential climbed from 32 copies of the lowest tops. DFT tried 4 of the lowest paths, and a lower one may exist. Moves between sites and conformers are taken to be faster than the step. One calculator jumped between all these structures, which is the likely cause of any warning on its trajectory's energy.", "known_errors": ["Against 15 barriers of small molecules on Ru, Rh, Ir and NiAl, derived from measurements (three are those of functionals that match molecular beams, one of them RPBE), the mean absolute error was 0.41 eV (46% of the mean size) in rev-vdW-DF2, 0.50 (55%) in r²SCAN+rVV10, 0.35 (39%) in optB88-vdW and 0.16 (18%) in RPBE. On average rev-vdW-DF2 put the 7 from the gas 0.56 eV (77%) too low, the 5 splittings on the surface 0.29 eV (31%) too low and the 3 recombinations 0.28 eV (22%) too high. In rev-vdW-DF2, 29 differences between them of over 0.2 eV (0.87 on average) were 58% off, and 86% had the right sign. So rev-vdW-DF2 missed our pass mark (0.2 eV and 25%, with differences under 50% off and 85% right in sign). RPBE met it. Trends between faces are barely tested. No measured case had a halogen, a precursor or a large ligand, or was on Mo or a silicide.", "A random 162 steps were searched again on PET-MAD alone, about three times as hard and from another seed. In rev-vdW-DF2 its top was over 0.1 eV lower (about 14% of a typical barrier) in 24, and that much higher in 11. Only 10 of the lower ones were converged saddles that lead to the products, and those were at most 0.5 eV lower.", "As a test of the program alone, VASP made r²SCAN+rVV10 single points on the same structures for 1099 steps of smaller fragments without spin. Its barriers differed from our DFT code's by a mean 0.004 eV (0.6% of their mean size), and by at most 0.03."], "outcome": "The top is a saddle that was converged on DFT's forces, with a negative curvature along its mode. DFT relaxations from its two sides gave the structures before and after it. Those could stop at 0.05 eV/Å, so either may be a shelf and no true minimum.", "top_above_the_reactants_eV": {"rev-vdW-DF2": 0.23, "r²SCAN+rVV10": 0.19, "optB88-vdW": 0.32, "RPBE": 0.31, "range": "0.13 eV, 50% of their mean size (0.13 eV without RPBE)"}, "reaction_energy_eV": {"rev-vdW-DF2": -0.6, "r²SCAN+rVV10": -0.71, "optB88-vdW": -0.52, "RPBE": -0.38, "range": "0.33 eV, 60% of their mean size (0.19 eV without RPBE)", "signs": "agree"}, "rates": {"about": "By transition-state theory, at kT/h over the highest in free energy of the top and the two sides, with no tunnelling, diffusion or count of equivalent paths. Where two fragments meet, a constant is per site, and is to be multiplied by both coverages. The adsorbate's atoms vibrate harmonically on a rigid slab, with imaginary modes and those under 50 cm⁻¹ raised to that, which understates the entropy of what is loosely bound.", "°C": [200, 300, 400], "forward": {"rev-vdW-DF2_zero_point_change_to_the_top_eV": -0.1, "rev-vdW-DF2_prefactor_over_the_top_at_300_°C_per_s": "3.7e+12", "log10_rate_constant_per_s": {"rev-vdW-DF2": [11.0, 11.4, 11.6], "r²SCAN+rVV10": [11.5, 11.7, 11.9], "optB88-vdW": [10.2, 10.6, 11.0], "RPBE": [10.2, 10.7, 11.0], "range": [1.3, 1.1, 0.9], "range_without_RPBE": [1.3, 1.1, 0.9]}}, "backward": {"rev-vdW-DF2_zero_point_change_to_the_top_eV": 0.03, "rev-vdW-DF2_prefactor_over_the_top_at_300_°C_per_s": "9.0e+12", "log10_rate_constant_per_s": {"rev-vdW-DF2": [3.8, 5.4, 6.6], "r²SCAN+rVV10": [3.0, 4.8, 6.0], "optB88-vdW": [3.7, 5.4, 6.5], "RPBE": [5.3, 6.7, 7.6], "range": [2.3, 1.9, 1.6], "range_without_RPBE": [0.8, 0.6, 0.6]}}}, "in_rev-vdW-DF2": {"apart": {"CH3CH2CH2CH2*": "C to 1 Ir", "CH3CH2CHCH2*": "C to 1 Ir (×2)", "H*": "H to 2 Ir"}, "along_the_path": {"before": {"eV_against_the_top_on_the_structures_mesh": -0.17, "parting_C4–H6_Å": 1.18, "bonded": "C to 1 Ir; H to 1 Ir"}, "top": {"eV_against_the_top_on_the_structures_mesh": 0.0, "parting_C4–H6_Å": 1.48, "bonded": "C to 1 Ir (×2); H to 1 Ir"}, "after": {"eV_against_the_top_on_the_structures_mesh": -0.56, "parting_C4–H6_Å": 2.41, "bonded": "C to 1 Ir (×2); H to 2 Ir"}}, "at_the_top": {"bonds_to_the_slab_Å": {"C1–Ir(s)": [2.12], "C4–Ir(s)": [2.38], "H6–Ir(s)": [1.71]}, "own_bonds_Å": {"C1–C4": 1.5, "C4–C7": 1.53, "C7–C10": 1.52}, "bader_charge_e": -0.0, "bader_charges_e": {"C1": -0.12, "C4": -0.09, "C7": 0.05, "C10": 0.02}, "work_function_eV": {"clean": 5.81, "with_it": 5.04}, "d_band_centre_of_the_bonded_atoms_when_clean_eV": -2.02, "largest_move_of_a_slab_atom_Å": 0.09, "wavenumbers_cm-1": "794i 30 94 104 134 174 234 304 344 413 545 621 701 775 840 958 979 1008 1032 1039 1083 1157 1237 1251 1313 1365 1377 1416 1439 1442 1757 2904 2919 2932 2935 2964 2984 2996 3014", "structure_Å": "C1 0.00 0.00 2.13; H2 -0.90 -0.47 2.56; H3 0.91 -0.48 2.53; C4 -0.01 1.48 2.33; H5 -1.02 1.90 2.43; H6 0.96 2.08 1.38; C7 0.89 2.03 3.45; H8 0.55 1.51 4.37; H9 1.93 1.71 3.28; C10 0.80 3.54 3.64; H11 -0.24 3.85 3.84; H12 1.14 4.07 2.74; H13 1.42 3.86 4.48; Ir(s) -0.12 -0.46 0.06; Ir(s) -0.13 2.27 0.08"}}, "run_times": ["a search for a fragment's poses with the learned potential PET-MAD (93 atoms): 519 s on 16 vCPUs (AMD EPYC).", "a search for a step's saddles with the learned potential PET-MAD (93 atoms): 2,656 s on 16 vCPUs (Intel Xeon).", "rev-vdW-DF2 search for a saddle and its ends in our DFT code, with the learned potential PET-MAD choosing the steps, 2 runs (93 atoms): 622 to 2,017 s each on 16 vCPUs (AMD EPYC, Intel Xeon).", "rev-vdW-DF2 relaxation of a slab in our DFT code (80 atoms): 58 s on 16 vCPUs (Intel Xeon).", "rev-vdW-DF2 single point on a slab in our DFT code, with a search for lower electronic states, 3 runs (80 to 93 atoms): 70 to 720 s each on 16 vCPUs (AMD EPYC, Intel Xeon).", "r²SCAN+rVV10 single point on a slab in our DFT code, with a search for lower electronic states, 2 runs (80 to 93 atoms): 261 to 330 s each on 16 vCPUs (AMD EPYC).", "optB88-vdW single point on a slab in our DFT code, with a search for lower electronic states, 2 runs (80 to 93 atoms): 65 to 197 s each on 16 vCPUs (AMD EPYC, Intel Xeon).", "RPBE single point on a slab in our DFT code, with a search for lower electronic states, 2 runs (80 to 93 atoms): 49 to 88 s each on 16 vCPUs (AMD EPYC).", "searches for saddles and their ends with a learned potential, and not DFT (93 atoms): 11 s on one shared H100.", "rev-vdW-DF2 force constants of an adsorbate by finite differences in our DFT code, 3 runs (93 atoms): 637 to 1,288 s each on 16 vCPUs (AMD EPYC, Intel Xeon)."]}